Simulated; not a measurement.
{"formula": "FeNbS5", "space_group": "P2_1/m", "property": "one free layer's structure and bands, and the energy to peel it off the crystal", "method": {"name": "r²SCAN+rVV10", "program": "dft", "known_error": "Layers with moments or a Hubbard U are all but untested against measurement, and in our tests of r²SCAN+rVV10 on others its exfoliation energies lay within the wide scatter of measurements for three crystals and 35% under the one measurement for a fourth, and of gapless layers only graphene has been compared, whose work function it put 0.3 eV too low."}, "notes": ["The layer's values leave out spin–orbit coupling.", "The free layer keeps the order of spins that it has within the crystal, and no other was tried.", "r²SCAN can give a metal moments that the real one lacks, so the layer's may be false, and so may the bands that it has with them.", "The shortest contact between the crystal's layers is S–S.", "The layer was relaxed with about 14 Å of vacuum between its images, keeping its symmetry, and wasn't tested for distortions or unstable vibrations. Its cell is converged to about 0.3% by its stress, with any steps made between relaxations in fixed cells.", "The space group and the ground state are the bulk crystal's, as are the sizes of the errors in the later notes, though their warnings about the method hold for the layer too.", "The remaining notes are on the crystal's structure and ground state.", "Without a U, r²SCAN+rVV10 can turn an insulating sulfide or selenide with moments into a metal, as r²SCAN did GaV₄S₈ in our tests, though most such metals had no gap in HSE06 either.", "r²SCAN+rVV10 can give a metal moments that are too large, or that the real one lacks, and can choose the wrong order."], "structure": {"free_layer": {"layer_group_in_its_standard_setting": "p2_1/m11", "cell": {"a": 3.364, "b": 20.306, "gamma": 90.0}, "columns": ["element", "x", "y", "height_Å", "moment_within_its_sphere_μB"], "atoms": [["Fe", 0.25, 0.4432, -0.549, 3.37], ["Fe", 0.25, 0.9432, -0.549, -3.37], ["Fe", 0.75, 0.0568, 0.549, 3.37], ["Fe", 0.75, 0.5568, 0.549, -3.37], ["Nb", 0.75, 0.2779, -1.736, 0.02], ["Nb", 0.75, 0.7779, -1.736, -0.02], ["Nb", 0.25, 0.2221, 1.736, 0.02], ["Nb", 0.25, 0.7221, 1.736, -0.02], ["S", 0.25, 0.292, -3.581, -0.01], ["S", 0.25, 0.792, -3.581, 0.01], ["S", 0.25, 0.1989, -2.78, 0.01], ["S", 0.25, 0.6989, -2.78, -0.01], ["S", 0.75, 0.4042, -2.054, 0.06], ["S", 0.75, 0.9042, -2.054, -0.06], ["S", 0.25, 0.0509, -1.119, -0.02], ["S", 0.25, 0.5509, -1.119, 0.02], ["S", 0.25, 0.3132, -0.051, 0.01], ["S", 0.25, 0.8132, -0.051, -0.01], ["S", 0.75, 0.1868, 0.051, 0.01], ["S", 0.75, 0.6868, 0.051, -0.01], ["S", 0.75, 0.4491, 1.119, -0.02], ["S", 0.75, 0.9491, 1.119, 0.02], ["S", 0.25, 0.0958, 2.054, 0.06], ["S", 0.25, 0.5958, 2.054, -0.06], ["S", 0.75, 0.3011, 2.78, 0.01], ["S", 0.75, 0.8011, 2.78, -0.01], ["S", 0.75, 0.208, 3.581, -0.01], ["S", 0.75, 0.708, 3.581, 0.01]], "relaxed_in": "r²SCAN+rVV10"}, "bulk_crystal": {"cell": {"a": 8.706, "b": 3.371, "c": 10.166, "beta": 116.69}, "sites": [["Fe", "2e", 0.0731, 0.25, 0.4137], ["Nb", "2e", 0.7751, 0.25, 0.8599], ["S", "2e", 0.0094, 0.25, 0.1301], ["S", "2e", 0.1426, 0.25, 0.6568], ["S", "2e", 0.3454, 0.25, 0.0257], ["S", "2e", 0.4648, 0.25, 0.2529], ["S", "2e", 0.733, 0.25, 0.5918]], "relaxed_in": "r²SCAN+rVV10", "starting_structure": "a guess, made by putting other elements into a known structure and scaling its cell"}}, "values": {"exfoliation_energy_meV_per_Å2": 24.7, "exfoliation_energy_meV_per_atom": 61, "layer_band_gap_eV": 0.0, "layer_states_at_fermi_level_per_eV_per_atom": 0.36, "layer_work_function_eV": 5.18, "layer_magnetic_order": "antiferromagnetic", "layer_thickness_between_outermost_nuclei_Å": 7.16, "layer_strain_when_freed_percent": {"least": -0.2, "greatest": -0.1}, "layer_spacing_in_the_crystal_Å": 7.78, "shortest_contact_between_layers_Å": 3.18}, "ground_state": {"method": "r²SCAN+rVV10", "program": "dft", "energy_above_hull_meV_per_atom": 84, "magnetic_order": "antiferromagnetic"}, "notes_on_the_results": {"notes": ["The cell given is the layer's magnetic one, with 2 times the area of its chemical cell."]}, "run_times": {"this_property": ["r²SCAN+rVV10 single point, 5 runs (28 atoms, spin-polarised): from 27 s (51 k-points, cell with vacuum) to 2.8 min (459 k-points) on 16 vCPUs (AMD EPYC), summing to 6.2 min.", "r²SCAN+rVV10 relaxation in a fixed cell, 4 runs (28 atoms, 51 k-points, spin-polarised, cell with vacuum): from 46 s to 70 s (both of those: 5 steps) on 16 vCPUs (AMD EPYC), summing to 3.9 min.", "r²SCAN+rVV10 single point with band energies (28 atoms, 51 k-points, bands at 97 k-points, spin-polarised, cell with vacuum): 2.6 min on 16 vCPUs (AMD EPYC).", "Together these used 3.4 vCPU-hours."]}}